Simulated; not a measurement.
{"material": "amorphous Al₇₆Hf₁₂Si₁₂ oxide", "nominal_atomic_percent": {"Al": 29.01, "Hf": 4.58, "O": 61.83, "Si": 4.58}, "how_its_cells_were_made": "The learned potential PET-MAD-S 1.6 cooled 6 melts of about 99 atoms (starting temperature 3100 to 3700 K) at 68 to 81 K/ps, with its pressure corrected to DFT's, to 45% of their starting temperature, and then to 300 K in a few ps. VASP, in r²SCAN+rVV10 without spin, then relaxed each glass's atoms and volume at 0 K. Springs kept the hot anions from pairing. So fast a quench leaves more disorder than a real glass has, and the composition may really crystallise or unmix.", "cells": 6, "density": {"method": "The volume that VASP's r²SCAN+rVV10 gave after the learned potential's quench.", "known_error": "It was 4% from the measured density (root mean square) in 45 oxide glasses and dense films.", "g_per_cm3": 4.07}, "thermal_conductivity": {"method": "Calculated by the harmonic theory of Allen and Feldman, in r²SCAN+rVV10 without spin, by our plane-wave PAW DFT code. That relaxed each cell's atoms again at its volume, to 0.003 eV/Å, and found its force constants by perturbation theory, at 500 eV and Γ. They were interpolated to 4×4×4 wavevectors, with the long-ranged forces of the Born charges. A mode's diffusivity sums its couplings to the others by the heat flux, and we gave that sum's delta function a Gaussian's standard deviation of 1.5 to 1.6 meV, which is four spacings of the lower half of the modes. The modes have Bose–Einstein statistics, and the structure is frozen at every temperature. Anharmonicity, the long free paths of sound waves, any electrons' heat and a film's interfaces are left out.", "known_error": "It usually reads low, and it failed its check on films. For about 55 bulk oxide glasses at room temperature, it gave a median 0.8 of the measured value, and 0.65 to 1.1 for eight in ten. About a quarter of those were measured as diffusivities, which we multiplied by our own heat capacities. For 19 oxide and nitride films the median was 0.8 too, but that range was 0.5 to 1.6, and it predicted the changes between one laboratory's films no better than assuming none. In–Zn and In–Ga–Zn oxides read 0.45 to 0.75, and no oxide of Hf or Zr could be checked. Other temperatures are nearly unchecked, and the cold values can be much lower still, as Si₃N₄'s was at 100 K.", "numerical_tests": "In tests on three to fourteen oxide cells each, other k-points, a higher cutoff or HSE06 moved the value at 300 K by under 2%. Twice the atoms moved Al₂O₃'s by 2%, and SiO₂'s by −1 ± 8%. VASP's force constants, with our own sum, agreed within 3% in two cells.", "at_300_k_w_per_m_k": 1.21, "its_standard_error_over_the_cells": 0.04, "by_cell_at_300_k_w_per_m_k": {"1": 1.37, "2": 1.21, "3": 1.24, "4": 1.16, "5": 1.2, "6": 1.08}, "thermal_diffusivity_at_300_k_mm2_per_s": 0.498, "by_temperature_w_per_m_k": {"100 K": 0.454, "150 K": 0.721, "200 K": 0.933, "250 K": 1.09, "300 K": 1.21, "400 K": 1.36, "500 K": 1.45, "600 K": 1.51}}, "minimum_thermal_conductivity": {"method": "Cahill and Pohl's formula, for comparison, with the speeds of sound from Voigt's averages of VASP's r²SCAN+rVV10 elastic constants. For those a learned potential proposed how the ions follow a strain.", "known_error": "For about 75 oxides and nitrides, the value at 300 K was a median 1.0 times the measured one, and 0.7 to 1.6 for eight in ten. Such cells' Young's moduli average about a fifth under the measured ones, so the speeds are probably a tenth low.", "longitudinal_and_transverse_speeds_km_per_s": [6.95, 3.73], "at_300_k_w_per_m_k": 1.3, "at_high_temperature_w_per_m_k": 1.6}, "thermodynamics": {"method": "Our harmonic sums over the same r²SCAN+rVV10 modes of our DFT code, at constant volume.", "known_error": "They weren't checked against measurements. They leave out anharmonicity, expansion, the glass transition and the configurational entropy.", "heat_capacity_j_per_g_k": {"100 K": 0.18, "150 K": 0.311, "200 K": 0.426, "250 K": 0.521, "300 K": 0.596, "400 K": 0.701, "500 K": 0.765, "600 K": 0.806}, "vibrational_entropy_at_300_k_j_per_k_and_mole_of_atoms": 13.9, "zero_point_energy_mev_per_atom": 90.1}, "vibrations": {"method": "Our sums over the same harmonic r²SCAN+rVV10 modes and Allen–Feldman diffusivities of our DFT code, with the cells pooled. A participation ratio is 1 where all atoms share a mode's energy equally.", "known_error": "They weren't checked against measurements. In four cells of various glasses, VASP's wavenumbers agreed within about 5 cm⁻¹ (root mean square). So small a cell describes the lowest band poorly, and overstates a localised mode's participation ratio.", "columns": ["per cent of the modes", "their mean diffusivity in mm²/s", "per cent of the conductivity at 300 K", "their mean participation ratio at Γ", "per cent of the infrared intensity at Γ, by the Born charges of every cell"], "by_wavenumber_per_cm": {"0 to 100": [3.5, 0.91, 9.8, 0.15, 0.5], "100 to 200": [11.1, 0.578, 18.9, 0.37, 2.1], "200 to 300": [13.8, 0.572, 21.7, 0.48, 4.3], "300 to 400": [14.4, 0.524, 18.6, 0.47, 10.5], "400 to 500": [12.6, 0.465, 12.6, 0.46, 12.4], "500 to 600": [11.8, 0.399, 8.5, 0.42, 15.9], "600 to 700": [10.8, 0.318, 5.1, 0.36, 18.7], "700 to 800": [8.4, 0.267, 2.6, 0.28, 14.1], "800 to 900": [6.7, 0.246, 1.5, 0.19, 10.3], "900 to 1000": [4.2, 0.188, 0.6, 0.11, 5.6], "1000 to 1100": [2.0, 0.138, 0.2, 0.06, 3.8], "1100 to 1200": [0.7, 0.094, 0.0, 0.03, 1.7], "1200 to 1300": [0.1, 0.025, 0.0, 0.02, 0.2]}}, "dielectric_response": {"method": "Perturbation theory in r²SCAN+rVV10 by our DFT code, on a shifted 2×2×2 mesh, with the ions' part from the harmonic modes at Γ. One soft mode can dominate that part in a cell, so these are medians over every cell.", "known_error": "These weren't themselves checked against measurements. In 356 oxide cells both constants were a median 2% above those of a method in VASP, whose static constant erred by about 25% against measured oxides. That one was 1.6 to 1.8 times too high for five of nine films with much La or Zr, and only 0.4 to 0.6 of the four highest measured constants, those of Nb₂O₅, SrTa₂O₆, LaLuO₃ and a bismuth borate.", "electronic_dielectric_constant": 2.97, "static_dielectric_constant": 9.85, "mean_born_charges_e": {"Al": 2.83, "Hf": 4.49, "O": -1.9, "Si": 3.27}}, "run_times": ["r²SCAN+rVV10 relaxation, perturbation theory with a field and Allen–Feldman sums in our DFT code, 6 runs (97 to 102 atoms): 334 to 435 s each on 16 vCPUs (AMD EPYC)."]}